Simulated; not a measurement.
{"formula": "Mg6Pd5Sn", "space_group": "Immm", "property": "Mössbauer parameters", "of": {"nucleus": "119Sn"}, "method": {"name": "r²SCAN", "program": "dft", "known_error": "In our tests its isomer shifts missed 27 measured ones by 0.12 mm/s on average, and its splittings were typically a quarter off, and too large for tin(II)."}, "notes": ["The parameters are for atoms at rest. Velocities are for the γ ray of 23.87 keV. The splitting has the sign of eQVzz, for the excited level's tabulated quadrupole moment Q of −132 mb (Stone, IAEA, INDC(NDS)-0833, 2021).", "The isomer shift is against CaSnO₃ or SnO₂, from the density at the nucleus by a straight line that is fitted to the measured shifts of 27 sites. How well it ranks similar crystals hasn't been tested.", "Spin–orbit coupling is left out, which can move the gradients at and beside Sn. In our tests it moved some heavy elements' by next to nothing, and Bi's in Bi₂Se₃ by over half."], "structure": {"cell": {"a": 4.489, "b": 6.624, "c": 13.486}, "sites": [["Mg", "4g", 0, 0.2239, 0], ["Mg", "8l", 0, 0.2638, 0.3256], ["Pd", "2b", 0, 0.5, 0.5], ["Pd", "4i", 0, 0, 0.1686], ["Pd", "4j", 0.5, 0, 0.3412], ["Sn", "2c", 0.5, 0.5, 0]], "relaxed_in": "r²SCAN", "starting_structure": "a calculated one from the Alexandria database"}, "values": {"sites": {"Sn": {"isomer_shift_mm_per_s": 2.04, "quadrupole_splitting_mm_per_s": 0.33, "Vzz_1e21_V_per_m2": -3.91, "asymmetry": 0.22, "Vzz_axis": "along a"}}}, "ground_state": {"method": "r²SCAN", "program": "dft", "energy_above_hull_meV_per_atom": 32, "magnetic_order": "none"}, "notes_on_the_results": {"notes": ["At Sn, a coarser mesh of k-points changes the quadrupole splitting by 0.03 mm/s.", "By Löwdin's projections, Sn's valence shell holds 1.71 s and 3.80 p electrons, of which the p orbital along the axis of Vzz holds 1.30 electrons, and the two across it 1.25 each on average. These counts move charge from anions to cations, so they compare only between sites with like neighbours, and to about 0.03 electron. In our tests an imbalance of under 0.2 electron followed the gradient poorly. In a few test crystals an s electron was worth about +3.6 mm/s of shift, and a p electron −0.4."]}, "run_times": {"this_property": ["r²SCAN single point with electric field gradients (12 atoms, 960 k-points): 15 s on 16 vCPUs (AMD EPYC).", "r²SCAN single point with electric field gradients (12 atoms, 432 k-points): 24 s on 4 vCPUs (AMD EPYC).", "r²SCAN single point (12 atoms, 480 k-points): 25 s on 16 vCPUs (Intel Xeon).", "Together these used 12 vCPU-minutes."]}}